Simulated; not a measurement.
{"formula": "LaPuS3", "space_group": "Pnma", "property": "refractive index and optical absorption", "method": {"name": "r²SCAN by independent particles, moved to HSE06's gap, without excitons, local fields, phonons or spin–orbit coupling", "program": "dft", "known_error": "In our test on PbTe, whose gap spin–orbit coupling nearly closes, this method falsely made it a solar cell of 28% efficiency."}, "notes": ["Spin–orbit coupling, which is left out, splits a partly filled f shell, and may change the gap and this spectrum markedly.", "The onsets share the error of HSE06's gap. We have no test on such magnets, and in our tests on four magnetic dioxides of actinides HSE06 missed the measured gap by 0.3 eV on average.", "The remaining notes are on the crystal's structure and ground state.", "A partly filled 5f shell has several states in r²SCAN, and a calculation can end in one that is up to 0.1 eV per atom above the lowest, with another gap and another ranking of the magnetic orders.", "r²SCAN puts the filled 5f levels of plutonium too high and the empty ones too low, so the real gap may be much wider than r²SCAN's.", "The ground state's band edges weren't searched for again with spin–orbit coupling, so its gap with that may be too wide. The ground state's two gaps alone don't show whether spin–orbit coupling has inverted the bands.", "With spin–orbit coupling a gap in r²SCAN is usually too narrow, unless the bands are inverted, so it needn't be nearer the real one than the gap without.", "r²SCAN can choose the wrong magnetic order, or give one to a crystal that really has none."], "caution": "Some of these results are doubtful; see the notes after them.", "structure": {"cell": {"a": 7.548, "b": 4.084, "c": 15.669}, "sites": [["La", "4c", 0.1385, 0.25, 0.2023], ["Pu", "4c", 0.2688, 0.25, 0.9571], ["S", "4c", 0.011, 0.25, 0.3935], ["S", "4c", 0.1533, 0.25, 0.7835], ["S", "4c", 0.3747, 0.25, 0.5635]], "relaxed_in": "r²SCAN", "starting_structure": "a calculated one from the Alexandria database"}, "values": {"refractive_index_at_long_wavelengths": 2.74, "electronic_permittivity": 7.51, "refractive_index_at_589_nm": 2.74, "refractive_index_at_589_nm_by_polarisation": {"along a": 2.68, "along b": 2.69, "along c": 2.87}, "birefringence_at_long_wavelengths": 0.121, "birefringence_at_589_nm": 0.186, "abbe_number": null, "onset_of_direct_absorption_at_1_per_μm_eV": 1.32, "onset_above_band_gap_eV": 0.12, "onset_of_direct_absorption_at_10_per_μm_eV": 1.92, "direct_absorption_at_589_nm_per_μm": 9.0, "efficiency_of_an_ideal_solar_cell_0.5_μm_thick_by_direct_absorption_percent": 29.2}, "ground_state": {"method": "r²SCAN", "program": "dft", "energy_above_hull_meV_per_atom": 0, "magnetic_order": "antiferromagnetic"}, "notes_on_the_results": {"notes": ["Spin–orbit coupling takes much of r²SCAN's gap, so this spectrum, which lacks it, may be far from the real one.", "Every transition is moved up by 0.81 eV, which makes the least direct gap 1.19 eV, as in HSE06. That is also its band gap.", "The transition across r²SCAN's least direct gap is weak: its Kane energy 2|p|²/m is 0.10 eV, as a mean over polarisations (0.06 along a, 0.24 along b and 0.00 along c). That is summed over the 3 transitions within about 0.03 eV of the lowest. The first transition at that point whose mean Kane energy is 1 eV or more lies 2.56 eV higher.", "Some polarisation reaches 1 per μm at 1.27 eV, and at 1.43 eV all of them do, a spread of 0.17 eV. By axis, it is first reached at 1.39 eV along a, 1.27 eV along b and 1.43 eV along c.", "Up to 8 eV, the mean ε₂, smoothed by 0.1 eV, has peaks of 2.6 at 1.9 eV and 9.1 at 7.3 eV.", "Light of 589 nm lies above the direct gap, so the index there is the real part of a complex one, which we haven't tested and which can change fast with the wavelength. The mean index doesn't rise from 656 nm to 486, where it is 2.90 and 2.88, so it has no Abbe number.", "Sunlight (AM1.5G) offers 40.3 mA/cm² above the band gap of 1.19 eV, of which a film 500 nm thick on a mirror, with no reflection at its front, absorbs 35.3. With only the radiative loss of a perfect absorber with that gap, a film's efficiency would be 29.2%. That is as uncertain as the absorption near the edge.", "The shift exceeds the gap that it corrects, so the strength of the absorption near the edge is uncertain. Where that absorption is strong, the index is uncertain too, even at long wavelengths. In a magnet one shift for all transitions is crude, and those within an ion's own shell, which colour many such crystals, are missing. With Pu, spin–orbit coupling could lower the edge by anything from almost nothing to about 1.2 eV, and no value from this spectrum is corrected for that. If p, d or f levels of Pu form a band edge, spin–orbit coupling mixes them, which can brighten a weak or forbidden transition, though not one that parity forbids, and can shrink the spread between polarisations. r²SCAN misplaces the f levels of La and Pu, so the transitions from or to them are unreliable.", "The remaining notes are on the crystal's structure and ground state.", "The ground state's moments on plutonium are the spins alone, without the orbital moments that spin–orbit coupling brings. The real moments on plutonium, and their order, may be quite different, or they may vanish."]}, "run_times": {"this_property": ["HSE06 single point with band energies, 2 runs (40 atoms, 6 k-points, bands at 8 k-points, spin-polarised): 36 to 51 min each on 32 vCPUs (Intel Xeon).", "PBEsol+U single point, 2 runs (40 atoms, 4 k-points, spin-polarised): 98 s to 2.2 min each on 4 vCPUs (Intel Xeon).", "PBEsol+U search for the lowest filling of the orbitals (40 atoms, 4 k-points, spin-polarised, light settings): 74 s on 16 vCPUs (Intel Xeon).", "r²SCAN single point with independent-particle optics, 2 runs (40 atoms, 40 k-points, spin-polarised): 14 min (1 k-point for the optics, 241 empty bands) and 85 min (368 empty bands, k·p interpolation between the k-points) on 32 vCPUs (Intel Xeon).", "Together these used 100 vCPU-hours."]}}